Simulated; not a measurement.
{"formula": "CuF2", "space_group": "P2_1/c", "property": "dielectric response", "method": {"name": "PBEsol+U (U = 7 eV on Cu) perturbation theory, at 0 K, in its magnetic order", "program": "dft", "known_error": "In our tests of PBEsol on magnetic insulators, nearly all with a U, the electronic permittivity was typically 17% above the measured one (17 crystals, whose mean errors ran from 5 to 40%), and the static one typically 15% off, mostly too high, and at worst by about 43% (19, many measured at room temperature)."}, "notes": ["The indices and the reflectance, at normal incidence, hold well below the gap and above the vibrations, and the polarisability is by Clausius and Mossotti's relation. A single permittivity is a mean over directions, and the single index and the reflectance follow from the mean electronic permittivity. The principal indices are listed lowest first, and the birefringence is their spread.", "Tensors have x along a and y in the plane of a and b, and a Born tensor is that of the atom at its site's listed position, with a row for each direction of the field.", "The listed frequencies are harmonic, at Γ and transverse, with each degenerate set given once. Stability away from Γ wasn't calculated.", "The remaining notes are on the crystal's structure and ground state.", "r²SCAN can choose the wrong magnetic order, or give one to a crystal that really has none."], "caution": "The crystal's structure or ground state is in some doubt; see the notes after the results.", "structure": {"cell": {"a": 3.331, "b": 4.528, "c": 5.303, "beta": 120.58}, "sites": [["Cu", "2a", 0, 0, 0], ["F", "4e", 0.2483, 0.1993, 0.7904]], "relaxed_in": "r²SCAN", "starting_structure": "a measured one from the Crystallography Open Database"}, "values": {"static_permittivity": 6.3, "electronic_permittivity": 2.89, "ionic_permittivity": 3.41, "refractive_index": 1.7, "principal_refractive_indices": [1.623, 1.715, 1.763], "birefringence": 0.14, "reflectance_below_the_gap": 0.067, "electronic_polarisability_Å3_per_formula_unit": 3.17, "static_permittivity_tensor": [[6.28, 0, 0.79], [0, 6.4, 0], [0.79, 0, 6.23]], "electronic_permittivity_tensor": [[2.8, 0, -0.23], [0, 2.94, 0], [-0.23, 0, 2.95]], "born_charges_e": [{"site": "Cu", "mean": 2.2, "tensor": [[2.15, 0.04, -0.2], [0.23, 2.22, 0.21], [-0.22, 0.24, 2.23]]}, {"site": "F", "mean": -1.1, "tensor": [[-1.08, -0.1, 0.1], [-0.1, -1.11, 0.55], [0.11, 0.55, -1.11]]}], "infrared_active_frequencies_cm-1": [127, 176, 209, 228, 231, 355, 360, 475, 485], "permittivity_that_each_adds": [0.34, 1.11, 0.34, 0.03, 0.25, 0.4, 0.1, 0.5, 0.34], "other_optical_frequencies_cm-1": [63, 214, 260, 276, 343, 546], "highest_polar_longitudinal_frequency_cm-1": 584}, "ground_state": {"method": "r²SCAN", "program": "dft", "energy_above_hull_meV_per_atom": 0, "magnetic_order": "antiferromagnetic"}, "notes_on_the_results": {"notes": ["Perturbation theory here doesn't take r²SCAN with spin, so the crystal was relaxed again in PBEsol+U, with a U of 7 eV on Cu. These results are for that crystal, and the structure that is given is the one from which it began. The new cell is 0.3% smaller, and its gap on the k-mesh is 3.19 eV.", "Of the 3.41 that the ions add to the mean permittivity, 1.11 comes from the vibration at 176 cm⁻¹ (kinetic energy 54% Cu and 46% F), 0.50 from that at 475 cm⁻¹ (78% F and 22% Cu) and 0.40 from that at 355 cm⁻¹ (61% Cu and 39% F). The lowest vibration that adds 0.1 or more is at 127 cm⁻¹ (89% Cu and 11% F), and adds 0.34. The polar vibrations' mean frequency, weighted by what each adds and taken over inverse squares, is 210 cm⁻¹.", "The lowest optical vibration's kinetic energy is 100% F, and the highest one's 100% F.", "The structure's symmetry forbids piezoelectricity.", "The remaining notes are on the crystal's structure and ground state.", "Only estimates put some other structures of this formula higher, so one may still be lower. They rest partly on a stored DFT result in the DFT code's r²SCAN, and partly on a structure that a learned potential relaxed, and DFT didn't.", "Without a U, the gap in r²SCAN of a compound with moments on an open d shell can be several times too narrow."]}, "run_times": {"this_property": ["PBEsol+U single point, 5 runs (12 atoms, spin-polarised): from 4 s (36 k-points, light settings) to 46 s (294 k-points) on 4 vCPUs (AMD EPYC), summing to 86 s.", "PBEsol+U search for the lowest filling of the orbitals, 2 runs (12 atoms, 24 k-points, spin-polarised, light settings): 3 to 7 s each on 4 vCPUs (AMD EPYC).", "PBEsol+U relaxation (12 atoms, 72 k-points, spin-polarised, 10 steps): 28 s on 16 vCPUs (AMD EPYC).", "PBEsol+U single point with band energies, 2 runs (12 atoms, 294 k-points, spin-polarised): 12 s (bands at 153 k-points) and 18 s (bands at 34 k-points) on 16 vCPUs.", "PBEsol+U DFPT Γ-point phonons, permittivity and Born charges with their ground state (12 atoms, 72 k-points, spin-polarised): 7.0 min on 16 vCPUs (AMD EPYC).", "Together these used 2.2 vCPU-hours."]}}